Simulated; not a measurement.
{"formula": "RuO2", "space_group": "Pa-3", "property": "magnetic order and moments", "units": {"net spin moment": "μB per formula unit", "spin moment of Ru": "μB"}, "notes": ["An atom's calculated moment is the spin within a sphere whose radius is about 0.4 of its shortest bond. That isn't what is measured: in an ionic crystal it leaves out part of the ion's spin, a tenth in one test. So no difference from a measured moment is worked out.", "A ground state's magnetic order is among collinear orders.", "A ground state's net spin moment is of the spins alone.", "A ground state's spin moment of Ru is of the spin within an atomic sphere.", "A hybrid's magnetic order is among a few collinear orders from r²SCAN's search.", "The starting structure is a calculated one from the Materials Project, with 12 atoms in the primitive cell.", "Each ground state has the lowest of a few collinear magnetic orders, which needn't be the real crystal's.", "A method without structure_from relaxed the crystal itself. Its time sums all of its runs on this crystal, with any search of magnetic orders. A method with structure_from starts from that ground state, whose runs its time leaves out, and so does one with relaxed_again_from, which then relaxes the crystal by its own method. Runs on elements and free atoms, which many crystals share, are mostly left out too. Machines differ, so like runs' times can differ severalfold. K-points are counted before symmetry."], "notes_on_several_methods": [{"methods": ["LAK", "MS2", "r²SCAN", "r²SCAN+D3", "r²SCAN+D4", "r²SCAN+rVV10", "SCAN"], "note": "The ground state's runs didn't search the filling of the open d or f shell, so a state of lower energy, perhaps with a gap, may have been missed."}], "calculated": {"the local density approximation": [{"method": "LDA", "program": "our DFT code", "values": {"magnetic order": "none", "net spin moment": 0.0, "spin moment of Ru": 0.0}, "vCPU_hours": 0.21, "longest_run": "Our DFT code, LDA single point (24 atoms, 128 k-points, spin-polarised, light settings): 64 s on 4 vCPUs (Intel Xeon)"}], "GGAs": [{"method": "AM05", "program": "VASP 6.6.1", "values": {"magnetic order": "none", "net spin moment": 0.0, "spin moment of Ru": 0.0}}, {"method": "BLYP", "program": "our DFT code", "values": {"magnetic order": "none", "net spin moment": 0.0, "spin moment of Ru": 0.0}, "vCPU_hours": 0.34, "longest_run": "Our DFT code, BLYP single point (24 atoms, 128 k-points, spin-polarised, light settings): 88 s on 4 vCPUs (Intel Xeon)"}, {"method": "PBE", "program": "our DFT code", "values": {"magnetic order": "none", "net spin moment": 0.0, "spin moment of Ru": 0.0}, "vCPU_hours": 0.29, "longest_run": "Our DFT code, PBE single point (24 atoms, 128 k-points, spin-polarised, light settings): 69 s on 4 vCPUs (Intel Xeon)"}, {"method": "PBEsol", "program": "our DFT code", "values": {"magnetic order": "none", "net spin moment": 0.0, "spin moment of Ru": 0.0}, "vCPU_hours": 0.3, "longest_run": "Our DFT code, PBEsol single point (24 atoms, 128 k-points, spin-polarised, light settings): 76 s on 4 vCPUs (Intel Xeon)"}, {"method": "revPBE", "program": "our DFT code", "values": {"magnetic order": "none", "net spin moment": 0.0, "spin moment of Ru": 0.0}, "vCPU_hours": 0.3, "longest_run": "Our DFT code, revPBE single point (24 atoms, 128 k-points, spin-polarised, light settings): 54 s on 4 vCPUs (AMD EPYC)"}, {"method": "RPBE", "program": "our DFT code", "values": {"magnetic order": "none", "net spin moment": 0.0, "spin moment of Ru": 0.0}, "vCPU_hours": 0.29, "longest_run": "Our DFT code, RPBE single point (24 atoms, 128 k-points, spin-polarised, light settings): 85 s on 4 vCPUs (Intel Xeon)"}], "GGAs with dispersion forces": [{"method": "BEEF-vdW", "program": "VASP 6.6.1", "values": {"magnetic order": "none", "net spin moment": 0.0, "spin moment of Ru": 0.0}}, {"method": "optB86b-vdW", "program": "VASP 6.6.1", "values": {"magnetic order": "none", "net spin moment": 0.0, "spin moment of Ru": 0.0}}, {"method": "optB88-vdW", "program": "VASP 6.6.1", "values": {"magnetic order": "none", "net spin moment": 0.0, "spin moment of Ru": 0.0}}, {"method": "PBE+D3", "program": "our DFT code", "values": {"magnetic order": "none", "net spin moment": 0.0, "spin moment of Ru": 0.0}, "vCPU_hours": 0.25, "longest_run": "Our DFT code, PBE+D3 single point (24 atoms, 128 k-points, spin-polarised, light settings): 51 s on 4 vCPUs (AMD EPYC)"}, {"method": "rev-vdW-DF2", "program": "VASP 6.6.1", "values": {"magnetic order": "none", "net spin moment": 0.0, "spin moment of Ru": 0.0}}, {"method": "revPBE+D3", "program": "our DFT code", "values": {"magnetic order": "none", "net spin moment": 0.0, "spin moment of Ru": 0.0}, "vCPU_hours": 0.24, "longest_run": "Our DFT code, revPBE+D3 single point (24 atoms, 128 k-points, spin-polarised, light settings): 49 s on 4 vCPUs (AMD EPYC)"}, {"method": "rVV10", "program": "VASP 6.6.1", "values": {"magnetic order": "none", "net spin moment": 0.0, "spin moment of Ru": 0.0}}, {"method": "vdW-DF-cx", "program": "VASP 6.6.1", "values": {"magnetic order": "none", "net spin moment": 0.0, "spin moment of Ru": 0.0}}, {"method": "vdW-DF2", "program": "VASP 6.6.1", "values": {"magnetic order": "none", "net spin moment": 0.0, "spin moment of Ru": 0.0}}, {"method": "vdW-DF3-opt2", "program": "VASP 6.6.1", "values": {"magnetic order": "none", "net spin moment": 0.0, "spin moment of Ru": 0.0}}], "meta-GGAs": [{"method": "LAK", "program": "VASP 6.6.1", "qualified_as": {"net spin moment": "in its own antiferromagnetic order"}, "values": {"magnetic order": "antiferromagnetic", "net spin moment": 0.0, "spin moment of Ru": 0.96}}, {"method": "MS2", "program": "VASP 6.6.1", "notes": ["In our tests on magnetic metals, MS2's runs in VASP on one structure settled in states up to 0.17 eV per atom apart."], "values": {"magnetic order": "ferromagnetic", "net spin moment": 0.02, "spin moment of Ru": 0.32}}, {"method": "revTPSS", "program": "VASP 6.6.1", "values": {"magnetic order": "none", "net spin moment": 0.0, "spin moment of Ru": 0.0}}, {"method": "r²SCAN", "program": "our DFT code", "qualified_as": {"net spin moment": "in its own antiferromagnetic order"}, "values": {"magnetic order": "antiferromagnetic", "net spin moment": 0.0, "spin moment of Ru": 0.57}, "vCPU_hours": 2.3, "longest_run": "Our DFT code, r²SCAN relaxation (12 atoms, 432 k-points, spin-polarised, 5 steps): 2.6 min on 16 vCPUs (AMD EPYC)"}, {"method": "r²SCAN", "program": "VASP 6.6.1", "qualified_as": {"net spin moment": "in its own antiferromagnetic order"}, "values": {"magnetic order": "antiferromagnetic", "net spin moment": 0.0, "spin moment of Ru": 0.59}}, {"method": "r²SCAN+D3", "program": "our DFT code", "qualified_as": {"magnetic order": "undecided", "net spin moment": "in its own antiferromagnetic order"}, "values": {"magnetic order": "antiferromagnetic", "net spin moment": 0.0, "spin moment of Ru": 0.52}, "vCPU_hours": 1.9, "longest_run": "Our DFT code, r²SCAN+D3 single point with band energies (12 atoms, 700 k-points, bands at 534 k-points, spin-polarised): 80 s on 16 vCPUs (AMD EPYC)"}, {"method": "r²SCAN+D4", "program": "our DFT code", "qualified_as": {"magnetic order": "undecided", "net spin moment": "in its own antiferromagnetic order"}, "values": {"magnetic order": "antiferromagnetic", "net spin moment": 0.0, "spin moment of Ru": 0.53}, "vCPU_hours": 2.2, "longest_run": "Our DFT code, r²SCAN+D4 relaxation (12 atoms, 432 k-points, spin-polarised, 5 steps): 2.8 min on 16 vCPUs (Intel Xeon)"}, {"method": "r²SCAN+rVV10", "program": "our DFT code", "qualified_as": {"magnetic order": "undecided", "net spin moment": "in its own antiferromagnetic order"}, "values": {"magnetic order": "antiferromagnetic", "net spin moment": 0.0, "spin moment of Ru": 0.49}, "vCPU_hours": 2.2, "longest_run": "Our DFT code, r²SCAN+rVV10 relaxation (12 atoms, 432 k-points, spin-polarised, 6 steps): 2.1 min on 16 vCPUs (Intel Xeon)"}, {"method": "SCAN", "program": "VASP 6.6.1", "qualified_as": {"net spin moment": "in its own antiferromagnetic order"}, "values": {"magnetic order": "antiferromagnetic", "net spin moment": 0.0, "spin moment of Ru": 0.72}}], "hybrid functionals": [{"method": "B3LYP", "program": "our DFT code", "qualified_as": {"magnetic order": "its energy against the other sort of order wasn't established", "net spin moment": "in its own antiferromagnetic order"}, "values": {"magnetic order": "antiferromagnetic", "net spin moment": 0.0, "spin moment of Ru": 1.04}, "vCPU_hours": 39, "longest_run": "Our DFT code, B3LYP relaxation (12 atoms, 5×5×5 k-mesh, spin-polarised, 7 steps): 20 min on 16 vCPUs (AMD EPYC)"}, {"method": "HSE06", "program": "our DFT code", "qualified_as": {"magnetic order": "its energy against the other sort of order wasn't established", "net spin moment": "in its own antiferromagnetic order"}, "values": {"magnetic order": "antiferromagnetic", "net spin moment": 0.0, "spin moment of Ru": 1.07}, "vCPU_hours": 26, "longest_run": "Our DFT code, HSE06 relaxation (12 atoms, 5×5×5 k-mesh, spin-polarised, 5 steps): 14 min on 16 vCPUs (AMD EPYC)"}, {"method": "HSE06+D3", "program": "our DFT code", "qualified_as": {"magnetic order": "its energy against the other sort of order wasn't established", "net spin moment": "in its own antiferromagnetic order"}, "values": {"magnetic order": "antiferromagnetic", "net spin moment": 0.0, "spin moment of Ru": 1.05}, "vCPU_hours": 29, "longest_run": "Our DFT code, HSE06+D3 relaxation (12 atoms, 5×5×5 k-mesh, spin-polarised, 6 steps): 19 min on 16 vCPUs (AMD EPYC)"}, {"method": "HSEsol", "program": "our DFT code", "qualified_as": {"magnetic order": "its energy against the other sort of order wasn't established", "net spin moment": "in its own antiferromagnetic order"}, "values": {"magnetic order": "antiferromagnetic", "net spin moment": 0.0, "spin moment of Ru": 1.01}, "vCPU_hours": 26, "longest_run": "Our DFT code, HSEsol relaxation (12 atoms, 5×5×5 k-mesh, spin-polarised, 6 steps): 13 min on 16 vCPUs (AMD EPYC)"}, {"method": "PBE0", "program": "our DFT code", "qualified_as": {"magnetic order": "its energy against the other sort of order wasn't established", "net spin moment": "in its own antiferromagnetic order"}, "values": {"magnetic order": "antiferromagnetic", "net spin moment": 0.0, "spin moment of Ru": 1.09}, "vCPU_hours": 32, "longest_run": "Our DFT code, PBE0 relaxation (12 atoms, 5×5×5 k-mesh, spin-polarised, 5 steps): 20 min on 16 vCPUs (AMD EPYC)"}, {"method": "r²SCAN0", "program": "our DFT code", "qualified_as": {"magnetic order": "its energy against the other sort of order wasn't established", "net spin moment": "in its own antiferromagnetic order"}, "values": {"magnetic order": "antiferromagnetic", "net spin moment": 0.0, "spin moment of Ru": 1.17}, "vCPU_hours": 23, "longest_run": "Our DFT code, r²SCAN0 relaxation (12 atoms, 5×5×5 k-mesh, spin-polarised, 6 steps): 9.9 min on 16 vCPUs (AMD EPYC)"}, {"method": "r²SCANh", "program": "our DFT code", "qualified_as": {"magnetic order": "its energy against the other sort of order wasn't established", "net spin moment": "in its own antiferromagnetic order"}, "values": {"magnetic order": "antiferromagnetic", "net spin moment": 0.0, "spin moment of Ru": 1.02}, "vCPU_hours": 20, "longest_run": "Our DFT code, r²SCANh relaxation (12 atoms, 5×5×5 k-mesh, spin-polarised, 6 steps): 11 min on 16 vCPUs (AMD EPYC)"}]}, "without_a_value": [{"methods": ["OFR2 in VASP"], "why": "Our set-up doesn't run it."}]}